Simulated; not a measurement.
{"formula": "Cu2GeSe3", "space_group": "Cc", "property": "point defect", "of": {"defect": "V on Cu's site", "site": ["Cu", "4a", 0.0117, 0.2521, 0.5025]}, "method": {"name": "r²SCAN supercell at one k-point, searched from several starting structures in PBEsol, corrected for its size, and set against HSE06's band edges", "program": "VASP 6.6.1, with our DFT code for the band edges and the permittivity, and pydefect 0.10.1 for the correction", "known_error": "Twenty-nine levels of Ti to Cu, nearly all in tetrahedral semiconductors, were 0.2 eV from measured ones on average, but both in gaps of over 3.5 eV were 0.8 too high; formation energies were 0.5 eV off for Schottky and Frenkel pairs, nearly all in halides, and a like calculation of neutral oxygen vacancies was 0.8 eV off; those tests had no host whose gap r²SCAN closes."}, "notes": ["Aligned by the mean electrostatic potential, HSE06's valence-band top lies 0.48 eV below r²SCAN's, and its conduction-band bottom 0.09 eV below r²SCAN's, whose gap is 0.07 eV with the supercell's settings. Unless it is said below, a deep level stays put while those edges move, so its depth changes by that edge's shift.", "Where V has a partly filled d or f shell, its levels are less sure, since r²SCAN misplaces such a shell.", "Only the nearest neighbours are listed, so longer bonds may be left out.", "The remaining notes are on the crystal's structure and ground state.", "r²SCAN puts Cu's and Ag's filled d levels too high, so such a compound's gap is typically 0.6 to 1.1 eV too narrow, and can close."], "caution": "Some of these results are doubtful; see the notes after them.", "structure": {"cell": {"a": 6.784, "b": 11.822, "c": 6.826, "beta": 109.16}, "sites": [["Cu", "4a", 0, 0.0842, 0], ["Cu", "4a", 0.0117, 0.2521, 0.5025], ["Ge", "4a", 0.0228, 0.4129, 0.0196], ["Se", "4a", 0.3798, 0.0847, 0.1314], ["Se", "4a", 0.3851, 0.2498, 0.6321], ["Se", "4a", 0.3931, 0.4151, 0.1281]], "relaxed_in": "r²SCAN", "starting_structure": "a measured one from the Crystallography Open Database"}, "values": {"host_band_gap_eV": 0.46, "stable_charges": null, "transition_levels": [{"charges": "+1/0", "above_valence_band_eV": null, "below_conduction_band_eV": null}], "formation_energy_with_fermi_level_at_valence_band_top_eV": {"+1": 1.36, "0": null}, "formation_energy_with_fermi_level_in_mid_gap_eV": 1.59, "growth_for_these_energies": {"favours_the_defect": "most", "chemical_potentials_from_elements_at_0_K_eV": {"V": -2.09, "Cu": -0.2}, "in_equilibrium_with": ["the phases into which the crystal would decompose, in its place", "elemental Ge", "solid GeSe₂ from the Materials Project", "solid Cu₃VSe₄ from the Materials Project"]}, "unpaired_electrons": {"+1": 3}}, "ground_state": {"method": "r²SCAN", "program": "our DFT code", "energy_above_hull_meV_per_atom": 12, "magnetic_order": "none"}, "notes_on_the_results": {"notes": ["Charges from +4 to −2 were calculated, in a supercell of 48 atoms whose images lie 10.4 Å apart. There, at one mean-value k-point, away from Γ, VASP relaxed 39 defect structures with PBEsol, and then, with r²SCAN, the best at each charge that the defect held. A relaxation stops, often at its first step in the second functional, once it is predicted to gain under 4 meV more in the first or 8 meV in the second, and that gain is counted. One that runs out of steps may have up to 50 meV left. The size correction (after Kumagai and Oba) uses a static permittivity of 14.4 to 19.3 by axis, from our DFT code's perturbation theory with r²SCAN. That functional gives this crystal a direct gap of only 0.12 eV, so the permittivity is a rough one, from a coarse k-mesh that avoids the points of high symmetry. Of two sites it is on the one that is lowest at a charge of +4, by 0.01 eV in PBEsol. Its other charges were started only there, and on another site its levels may differ.", "The level (+1/0) isn't given: a further electron may well be held like the one before it, but this method can't show how deeply. It isn't known whether the defect can turn negative.", "At a charge of +1, with three unpaired electrons and 81% of the atoms' spin on one V, it has 4 Se at 2.45 to 2.49 Å, where Cu had 4 Se at 2.40 Å.", "These energies put the crystal 12 meV per atom above its competing phases of other formulas, which is within the functional's error, so it is taken as level with them, which narrows the chemical potentials' range or fixes them.", "This method gives each carrier all of its band edge's move from r²SCAN to HSE06, or none of it, though a carrier may really take a part. Carriers in a wide orbital are given all of it, which raises the calculated state by 0.5 eV at a charge of +2, and may be too much. So the energy at a charge of +2 turns on that, and isn't settled. That leaves the list of stable charges unsettled.", "These further numbers aren't settled. By r²SCAN's own states, at +4, +2, +1, 0, −1 and −2, (+1/0) lies 0.32 eV inside the conduction band. A carrier in a wide orbital is counted from its band edge there, and moves with it from r²SCAN to HSE06. The energy of so spread an electron depends on the cell. At its one k-point, the perfect crystal's lowest empty level lies 0.46 eV above the conduction-band bottom.", "These numbers aren't settled, and are only for information. The charges that came out stable are +1 and 0. With the Fermi level at the valence-band top, the formation energy came out at 1.52 eV at a charge of +2 and 1.81 eV or less at 0. A bound isn't a run's energy, but that of the next charge with a weakly bound carrier added.", "With the Fermi level at the valence-band top, the formation energy is 2.97 eV at a charge of −1 and 4.45 eV at −2. By these runs those charges are never stable, and in a larger cell the defect may not keep them."]}, "run_times": {"this_property": ["Our DFT code, r²SCAN single point (12 atoms, 36 k-points): 11 s on 4 vCPUs (Intel Xeon 6975P-C).", "Our DFT code, HSE06 single point with band energies, 2 runs (12 atoms, 4×4×4 k-mesh): 3.0 min (bands at 4 k-points) and 3.8 min (bands at 5 k-points) on 16 vCPUs (AMD EPYC).", "Our DFT code, HSE06 single point (12 atoms, 4×4×4 k-mesh): 2.2 min on 16 vCPUs (AMD EPYC).", "Our DFT code, r²SCAN single point with band energies (12 atoms, 80 k-points, bands at 4 k-points): 23 s on 4 vCPUs (AMD EPYC).", "Our DFT code, r²SCAN DFPT permittivity and Born charges with their ground state (12 atoms, 36 k-points): 4.6 min on 16 vCPUs (AMD EPYC).", "Our DFT code, r²SCAN DFPT Γ-point phonons with their ground state (12 atoms, 36 k-points): 34 min on 16 vCPUs (AMD EPYC).", "pydefect, finite-size charge corrections, 38 runs: 2 to 3 s each on 4 vCPUs, summing to 78 s.", "Its runs, timed or not, include those on the perfect crystal, and any on an element, but not those behind its hull of competing phases."]}}